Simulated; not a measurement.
{"material": "amorphous Sc₀.₉Ti₀.₁O₁.₅₅ on 4H-SiC", "family": "amorphous insulators on GaN and silicon carbide", "design": {"channel": "4H-SiC", "host": "Sc", "guest": "Ti", "share": 0.1, "nitrogen": 0}, "what": "one cell of amorphous Sc₀.₉Ti₀.₁O₁.₅₅", "formula": "Sc38Ti4O65", "method": "Quenched from the melt with the learned potential PET-MAD, which also gave the vibrations, and relaxed with its cell in r²SCAN (our DFT code). The gap with vibrations is from one snapshot, so its difference from the gap at rest is noisy. A gap is at Γ. It passes over one filled level for every 20 anions, and up to as many empty ones that are spread over fewer than ten atoms. The number of empty levels that are passed over is 3 in r²SCAN, 3 in HSE06, and in dielectric-dependent PBE0 3 at rest and 1 in the snapshot. So those four gaps may not all end on the same level. With 1 empty level passed over in each, and the same filled ones, the gaps would be 3.90, 5.17, 5.84 and 5.80 eV. Our DFT code is version 0.2.0, and VASP is version 6.6.1, in our patched build r10. PET-MAD gives forces in two ways, as the gradient of its energy and by a quicker direct prediction, which needn't agree with it. This cell was quenched with the gradient, and the glasses in the method's own check against measurements with the direct forces. The optical permittivity is from r²SCAN in VASP.", "check_against_measurements": {"summary": "Barriers for holes were compared with 18 photoemission values from three groups, mostly of simple oxides on GaN. A change of insulator within one group's values was 0.63 eV off, against 1.03 eV for predicting no change, but among the metal oxides alone it was hardly better than predicting no change. Barriers for electrons failed the same check (1.6 eV off, no better than no change), and oxynitrides, the interface's own dipole and the other properties are unchecked.", "properties": {"barrier for holes": {"bar": "missed, with an error in a change of 0.63 eV, where 0.5 was allowed and predicting no change gives 1.03", "least_change_taken_as_resolved": "0.65 eV"}}, "failed": {"barrier for electrons": "an error in a change of 1.63 eV, against a bar of 0.50 and 1.60 for predicting no change"}}, "known_limit": "Against 12 measured cases on GaN and SiC, ten of this method's conduction edges were within about 0.8 eV, as often high as low. MgO's was about 3 eV too low, and that of an oxide of Al and Ti 1.5 eV too high. So a change in the barrier for electrons between insulators was no better than predicting none.", "caveats": ["By our own rule, a cell is partly crystallised if its cations' strongest Bragg peak is over half a perfect crystal's. Glassy ones have 0.15 to 0.4 of it, and some lie between.", "The hybrid's gaps of these glasses can miss those of real films by about 2 eV either way. Silica's is 9.9 eV against a measured 8.9 (Afanas'ev and Stesmans, 2000), and MgO's barriers on GaN are 2.3 eV for holes and 0.1 for electrons, against a measured 1.2 and 2.8 (Supardan and colleagues, 2019)."], "quench_ps": 13.8, "partly_crystallised": false, "density_g_cm3": 3.668, "optical_permittivity_zz": 4.162, "gap_ev": {"r2scan": 4.084, "hse06": 5.354, "dielectric_dependent_pbe0": 6.029, "dielectric_dependent_pbe0_with_vibrations": 5.796}, "cations": {"Sc": {"anions_around": 5.974, "median_bond_angstrom": 2.113}, "Ti": {"anions_around": 4.75, "median_bond_angstrom": 1.888}}, "largest_force_left_ev_angstrom": 0.034, "structure_from_learned_potential": {"lattice_angstrom": [[11.0, 0.0, 0.0], [0.0, 11.0, 0.0], [0.0, 0.0, 11.0]], "sites_fractional": [["O", 0.618, 0.9817, 0.8039], ["Sc", 0.2211, 0.3145, 0.1948], ["O", 0.153, 0.688, 0.7242], ["O", 0.9856, 0.1168, 0.5548], ["Sc", 0.669, 0.5834, 0.0711], ["Sc", 0.4714, 0.2692, 0.4127], ["Sc", 0.9362, 0.5304, 0.0109], ["Sc", 0.9279, 0.9504, 0.4535], ["Sc", 0.3974, 0.5013, 0.8771], ["Sc", 0.363, 0.0198, 0.4977], ["O", 0.6719, 0.5362, 0.4996], ["O", 0.2815, 0.8506, 0.5519], ["O", 0.0979, 0.3442, 0.3363], ["O", 0.7464, 0.0333, 0.486], ["O", 0.2982, 0.4382, 0.0799], ["O", 0.9576, 0.1446, 0.8957], ["O", 0.981, 0.0894, 0.2967], ["Sc", 0.8458, 0.791, 0.9467], ["O", 0.3542, 0.3905, 0.3137], ["O", 0.6301, 0.7375, 0.6167], ["O", 0.7754, 0.4488, 0.0038], ["O", 0.8311, 0.6756, 0.0986], ["O", 0.779, 0.9584, 0.0024], ["Sc", 0.7668, 0.0952, 0.8683], ["O", 0.6298, 0.2887, 0.52], ["O", 0.9432, 0.6416, 0.8739], ["O", 0.3853, 0.8307, 0.755], ["O", 0.6435, 0.0228, 0.1915], ["O", 0.4024, 0.388, 0.5506], ["O", 0.9539, 0.5675, 0.6231], ["O", 0.2884, 0.9394, 0.3339], ["O", 0.2475, 0.423, 0.8099], ["Sc", 0.2211, 0.7653, 0.3915], ["Sc", 0.1156, 0.509, 0.7228], ["Sc", 0.7012, 0.9136, 0.6494], ["Ti", 0.7369, 0.692, 0.4705], ["O", 0.8715, 0.4052, 0.2943], ["O", 0.7822, 0.7848, 0.7747], ["O", 0.4707, 0.595, 0.7224], ["Sc", 0.3807, 0.0576, 0.1896], ["O", 0.1696, 0.7535, 0.9843], ["Sc", 0.9526, 0.7453, 0.7033], ["Ti", 0.108, 0.8978, 0.9754], ["O", 0.2251, 0.1439, 0.2281], ["O", 0.06, 0.8912, 0.6315], ["O", 0.1459, 0.2024, 0.7636], ["O", 0.4782, 0.0917, 0.3633], ["Sc", 0.4747, 0.6975, 0.2869], ["Sc", 0.1281, 0.9853, 0.2432], ["O", 0.8168, 0.1877, 0.1463], ["Sc", 0.6499, 0.3543, 0.884], ["Sc", 0.3513, 0.8146, 0.05], ["Sc", 0.3178, 0.2757, 0.6858], ["O", 0.4426, 0.9743, 0.9927], ["O", 0.8425, 0.8086, 0.5485], ["Sc", 0.4485, 0.7535, 0.5941], ["Sc", 0.9423, 0.7345, 0.2386], ["O", 0.493, 0.8369, 0.1715], ["Sc", 0.6257, 0.9581, 0.3711], ["O", 0.5609, 0.5626, 0.2145], ["O", 0.3892, 0.1087, 0.68], ["Sc", 0.6346, 0.1973, 0.143], ["Sc", 0.2187, 0.6017, 0.0924], ["O", 0.1494, 0.4041, 0.5724], ["O", 0.0578, 0.8449, 0.3533], ["O", 0.6957, 0.5028, 0.7583], ["Sc", 0.0248, 0.042, 0.7365], ["Sc", 0.438, 0.9973, 0.8088], ["O", 0.195, 0.9619, 0.8276], ["O", 0.2734, 0.1876, 0.4984], ["Sc", 0.8471, 0.0086, 0.1728], ["O", 0.7689, 0.2671, 0.754], ["O", 0.3809, 0.6512, 0.4479], ["O", 0.8332, 0.0364, 0.7076], ["Sc", 0.2778, 0.4866, 0.4497], ["Sc", 0.6338, 0.6722, 0.7875], ["Sc", 0.6046, 0.9098, 0.0398], ["Sc", 0.8521, 0.4324, 0.6994], ["Sc", 0.7254, 0.3957, 0.3972], ["Sc", 0.1049, 0.2395, 0.4896], ["O", 0.9895, 0.4048, 0.8289], ["O", 0.8672, 0.6325, 0.3766], ["O", 0.3707, 0.6499, 0.98], ["Ti", 0.2132, 0.8391, 0.7085], ["Sc", 0.4651, 0.41, 0.1592], ["O", 0.4422, 0.2219, 0.1359], ["O", 0.9814, 0.8863, 0.8593], ["Sc", 0.9556, 0.269, 0.2184], ["O", 0.9954, 0.8962, 0.1136], ["O", 0.8752, 0.3501, 0.5311], ["O", 0.047, 0.5923, 0.1482], ["O", 0.0705, 0.3084, 0.0663], ["Sc", 0.7981, 0.1829, 0.5872], ["O", 0.5409, 0.4591, 0.9942], ["O", 0.6006, 0.3252, 0.2796], ["O", 0.6433, 0.1934, 0.9624], ["O", 0.6238, 0.7657, 0.3765], ["Sc", 0.5543, 0.4437, 0.6337], ["O", 0.4875, 0.3501, 0.7783], ["O", 0.6404, 0.7351, 0.9646], ["Sc", 0.9872, 0.4951, 0.4312], ["Ti", 0.0625, 0.2674, 0.8938], ["O", 0.8235, 0.8858, 0.3039], ["O", 0.2936, 0.7084, 0.2178], ["O", 0.2296, 0.9596, 0.0868], ["O", 0.522, 0.9243, 0.5353], ["O", 0.1372, 0.5995, 0.4136]]}, "structure_after_r2scan": {"lattice_angstrom": [[11.214, -0.024, 0.026], [-0.024, 10.987, -0.202], [0.026, -0.202, 10.807]], "sites_fractional": [["O", 0.6191, 0.9758, 0.8112], ["Sc", 0.2237, 0.3143, 0.1948], ["O", 0.1535, 0.688, 0.7162], ["O", 0.9804, 0.1142, 0.5587], ["Sc", 0.6693, 0.584, 0.0727], ["Sc", 0.4786, 0.274, 0.3997], ["Sc", 0.9329, 0.5303, 0.0083], ["Sc", 0.9294, 0.9444, 0.4583], ["Sc", 0.3998, 0.5014, 0.872], ["Sc", 0.3597, 0.0228, 0.5021], ["O", 0.6715, 0.5369, 0.4951], ["O", 0.2824, 0.8535, 0.5542], ["O", 0.0996, 0.3439, 0.3354], ["O", 0.7423, 0.0291, 0.4907], ["O", 0.3009, 0.4366, 0.0769], ["O", 0.9576, 0.1432, 0.8978], ["O", 0.984, 0.0942, 0.2988], ["Sc", 0.8463, 0.7893, 0.9469], ["O", 0.3549, 0.3944, 0.3118], ["O", 0.6274, 0.7408, 0.6146], ["O", 0.773, 0.4487, 0.9995], ["O", 0.8317, 0.6746, 0.0973], ["O", 0.7791, 0.9569, 0.0038], ["Sc", 0.7719, 0.0966, 0.877], ["O", 0.6312, 0.2905, 0.516], ["O", 0.9431, 0.6373, 0.8683], ["O", 0.3789, 0.8348, 0.7624], ["O", 0.6499, 0.0237, 0.1971], ["O", 0.4015, 0.3821, 0.5457], ["O", 0.9551, 0.564, 0.6213], ["O", 0.2853, 0.942, 0.336], ["O", 0.2491, 0.4282, 0.8047], ["Sc", 0.2194, 0.7667, 0.3911], ["Sc", 0.1131, 0.5112, 0.7274], ["Sc", 0.7027, 0.9123, 0.652], ["Ti", 0.7346, 0.6916, 0.4656], ["O", 0.8783, 0.4046, 0.2943], ["O", 0.7831, 0.7788, 0.774], ["O", 0.4739, 0.5967, 0.7192], ["Sc", 0.3802, 0.0554, 0.191], ["O", 0.1708, 0.7496, 0.9787], ["Sc", 0.9519, 0.7443, 0.6994], ["Ti", 0.1066, 0.893, 0.9745], ["O", 0.2278, 0.1446, 0.2285], ["O", 0.0573, 0.8882, 0.6264], ["O", 0.1433, 0.2026, 0.7635], ["O", 0.4755, 0.0925, 0.3679], ["Sc", 0.4709, 0.7037, 0.2868], ["Sc", 0.1296, 0.9878, 0.2454], ["O", 0.8194, 0.1861, 0.1436], ["Sc", 0.6474, 0.3534, 0.88], ["Sc", 0.3495, 0.8152, 0.0468], ["Sc", 0.3118, 0.2747, 0.6814], ["O", 0.4429, 0.9774, 0.9964], ["O", 0.8405, 0.8072, 0.5492], ["Sc", 0.4467, 0.7558, 0.599], ["Sc", 0.9432, 0.7335, 0.2391], ["O", 0.4874, 0.8471, 0.1756], ["Sc", 0.6184, 0.9596, 0.3748], ["O", 0.5546, 0.5676, 0.2126], ["O", 0.3889, 0.1109, 0.6848], ["Sc", 0.6402, 0.1972, 0.1453], ["Sc", 0.2185, 0.6004, 0.0883], ["O", 0.1477, 0.4065, 0.5715], ["O", 0.0602, 0.8455, 0.3528], ["O", 0.6941, 0.5001, 0.7543], ["Sc", 0.0232, 0.04, 0.7367], ["Sc", 0.4442, 0.0011, 0.8108], ["O", 0.1849, 0.9659, 0.8286], ["O", 0.2558, 0.1795, 0.5096], ["Sc", 0.8487, 0.0078, 0.1772], ["O", 0.7729, 0.2668, 0.7579], ["O", 0.3797, 0.6537, 0.4483], ["O", 0.8335, 0.0324, 0.7128], ["Sc", 0.2792, 0.4886, 0.4529], ["Sc", 0.6358, 0.6709, 0.7849], ["Sc", 0.604, 0.9109, 0.0391], ["Sc", 0.8538, 0.4344, 0.7052], ["Sc", 0.7335, 0.394, 0.3988], ["Sc", 0.0958, 0.239, 0.4894], ["O", 0.9908, 0.4054, 0.8346], ["O", 0.8681, 0.6316, 0.3758], ["O", 0.3696, 0.6491, 0.9789], ["Ti", 0.2106, 0.8405, 0.7089], ["Sc", 0.4646, 0.4119, 0.1541], ["O", 0.4474, 0.2204, 0.1478], ["O", 0.9808, 0.8795, 0.8573], ["Sc", 0.9607, 0.2672, 0.216], ["O", 0.9957, 0.8973, 0.1122], ["O", 0.8772, 0.3455, 0.5332], ["O", 0.0478, 0.5935, 0.1429], ["O", 0.0761, 0.3059, 0.0675], ["Sc", 0.801, 0.1803, 0.5899], ["O", 0.5416, 0.463, 0.9909], ["O", 0.6071, 0.3351, 0.2752], ["O", 0.6405, 0.1942, 0.9623], ["O", 0.627, 0.7679, 0.3709], ["Sc", 0.5535, 0.4404, 0.6281], ["O", 0.4884, 0.3509, 0.774], ["O", 0.6413, 0.7345, 0.9675], ["Sc", 0.9918, 0.4968, 0.4315], ["Ti", 0.0606, 0.2667, 0.8952], ["O", 0.8314, 0.8824, 0.3044], ["O", 0.2933, 0.7106, 0.2158], ["O", 0.2283, 0.9557, 0.0863], ["O", 0.516, 0.9238, 0.5369], ["O", 0.14, 0.5991, 0.4112]]}, "run_times": ["r²SCAN and HSE06 on the channel's crystal in our DFT code (8 atoms): 8 s on 16 vCPUs (Intel Xeon).", "melt and quench of the insulator on the channel with PET-MAD, 10 runs (282 atoms): 855 to 9,969 s each on 16 vCPUs (AMD EPYC, Intel Xeon).", "r²SCAN relaxation of the stack in our DFT code, 10 runs (378 atoms): 198 to 500 s each on 16 vCPUs (AMD EPYC, Intel Xeon).", "melt, quench and vibrations of the glass with PET-MAD, on its energy's gradient, 6 runs (107 atoms): 2,995 to 6,033 s each on 4 vCPUs (AMD EPYC).", "r²SCAN relaxation of the glass in our DFT code, 6 runs (107 atoms): 121 to 262 s each on 16 vCPUs (AMD EPYC, Intel Xeon).", "levels of the glass in our DFT code, once with HSE06 and twice with dielectric-dependent PBE0, 6 runs (107 atoms): 258 to 455 s each on 16 vCPUs (AMD EPYC, Intel Xeon)."]}